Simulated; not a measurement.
{"material": "amorphous SiO₂/largely crystalline HfO₂ with an oxide layer of 50% Ca and 50% Ce, at 10.9×10¹⁴ cations/cm²", "family": "thinner and thicker dipole layers between amorphous silica and largely crystalline hafnia", "design": {"dopant": "Ca", "codopant": "Ce", "share": 50, "cations": 12}, "added_cations_1e14_per_cm2": {"Ca": 5.44, "Ce": 5.44}, "method": "Learned potentials made this structure. NEP89 quenched the two films, and PET-MAD relaxed them, and then, with every mass set to 25 u, melted the middle of the stack at 5000 K, held it at 3200 K for 4.5 ps, cooled it to 1400 K in 9 ps and then to 100 K, and relaxed it. r²SCAN in our DFT code at 500 eV (PAW, Γ point, dipole correction) then relaxed it for up to 12 steps, towards 0.12 eV/Å. Atoms tagged 0 stayed where the potentials put them, and those tagged 2 moved as one body. The undoped stacks' and crystalline oxides' values were calculated beforehand in our DFT code, with the same PAW files. A threshold shift is the vacuum step of a blank, which is the same stack with a layer of HfO₂, less this stack's. The blank's layer has as many cations as this one. What HSE06 adds to the blank is taken from a blank with eight. No cell was tested for whether bonds still join the silica to the hafnia.", "check_against_measurements": {"summary": "At these doses this method failed its check, on La, Al and Y. With 4 cations their shifts from the blank were 0.165 V off (root mean square), where predicting no shift gives 0.166, and with 12 they were 0.37 V off, against 0.29. From the stack with no layer, which wasn't the check's zero, they were 0.05 and 0.20 V off. At both doses the three came out in the measured order, and differences between them were 0.04 and 0.31 V off, against 0.26 and 0.47 for predicting none. The measured values were interpolated or scaled from other doses. The other elements, and the gap, thickness and energy, are unchecked.", "properties": {}}, "limits": "There is no silicon channel, gate metal or fixed charge, and the layer was put at the interface by hand. The potentials have no explicit long-range electrostatics. PET-MAD's energies favour large dipoles more than r²SCAN's do, so it probably exaggerates differences between layers. The slab's free faces can set its gap. The melt's height is fixed by an assumed volume for each oxide, which the added thickness mostly repeats.", "zero_of_the_shifts": "The blank only adds HfO₂ to HfO₂, which should shift nothing, yet its vacuum step lies 0.41 ± 0.05 V from that of the stack with no layer, for an unknown cause. So the zero of these shifts is unsure by about that much, and those from the blank were mostly more negative than the measured ones.", "cells": 122, "threshold_shift_V": {"mean": -0.842, "standard_error": 0.06}, "added_thickness_angstrom": {"mean": 3.756, "standard_error": 0.027}, "slab_gap_r2SCAN_plus_HSE06_opening_eV": {"mean": 2.714, "standard_error": 0.065}, "energy_per_cation_from_crystalline_oxide_eV": {"mean": -0.046, "standard_error": 0.021}, "single_cells_shifts_V": [-0.64, -0.85, 1.28, -0.31, -0.32, -0.82, -0.56, -1.23, -0.51, -0.19, -1.78, -1.27, 0.91, -1.17, -0.67, 0.37, -1.39, -1.28, -1.65, -1.38, -1.68, 0.02, -0.84, -0.91, 0.36, -0.73, -0.99, -2.11, -0.56, -1.17, -1.93, -0.76, 0.02, -1.0, -1.88, -0.44, -0.2, -0.63, -1.63, -0.88, -1.13, -0.78, -0.78, -0.51, 0.65, -1.78, -0.27, -0.67, -1.55, -0.97, -0.62, 0.25, -0.94, -2.02, 0.03, -0.36, -0.79, -0.28, -0.93, 0.12, -1.42, -1.33, -1.06, -0.21, -0.11, -0.98, -0.35, -1.16, -1.19, -1.69, -1.12, -0.48, -1.45, -1.35, -1.25, -1.07, -0.89, -0.13, -0.87, -0.53, 0.51, -0.35, -1.01, 0.1, -2.18, -0.87, -1.2, -0.68, -1.93, -1.22, -1.24, -1.2, -1.31, -2.03, -1.12, -2.52, -0.54, -0.65, -0.66, -0.7, -1.7, -0.94, -0.76, 0.23, -0.18, -0.33, -0.94, -0.48, -0.88, -0.34, -0.99, 0.11, -0.71, -0.8, -0.61, -1.84, -1.41, -0.83, -1.49, -2.0, -1.02, -0.65], "report": "Means over 122 cells, each ± its standard error. Learned potentials melted, quenched and relaxed them, and r²SCAN relaxed their middles further.\nLeft out: 6 because the gap was under 0.2 eV.\nThreshold shift from the blank: −0.84 ± 0.06 V. Single cells scatter by 0.67 V, with quartiles of −1.24, −0.86 and −0.48 V.\nThat is a dipole of −0.21 ± 0.01 D for each added cation, counted positive where the hafnia's side is positive.\nFrom the stack with no layer, the shift would be −0.42 ± 0.06 V. At this dose that zero came nearer the measurements, on the three elements that were compared.\nFormal ionic charges on the same atoms, with no electronic screening, would give −2.46 ± 0.33 V from the blank.\nIn 3 of the cells, HSE06 at fixed atoms moves the shift by −0.05 ± 0.04 V. That isn't included.\nNo measured shift was compared for Ca.\nNo measured shift was compared for Ce.\nCa: effective coordination number 5.0, with Ca–O bonds of 2.35 Å. Of its oxygens, 55% also bind Si and 41% Hf. Its depths have a standard deviation of 2.4 Å.\nCe: effective coordination number 5.0, with Ce–O bonds of 2.23 Å. Of its oxygens, 40% also bind Si and 50% Hf. Its depths have a standard deviation of 2.5 Å.\nAgainst the stack with no layer, Si–O–Si bridges change by −4.5 ± 0.2 a cell, and oxygens on just one Si by +9.2 ± 0.5. Against the blank, whose HfO₂ itself opens about two bridges, they change by −2.2 ± 0.2 and +4.5 ± 0.5.\nThickness added to the stack with no layer: +3.76 ± 0.03 Å. The melt was held 3.79 Å taller, by an assumed 34.8 Å³ for each added cation with its oxygen, so this thickness mostly repeats an input.\nGap of the whole slab: 2.71 ± 0.07 eV, against 5.10 in the blank. It is r²SCAN's mean of 1.25 eV, plus the 1.47 eV that HSE06 adds in 3 of the cells.\nIn r²SCAN the highest filled state lies 92% on O, with 32% in the two unmelted outer layers. In r²SCAN the lowest empty state lies 96% on Ce, with 0% in the two unmelted outer layers. A state's shares are as our DFT code divides it among the atoms, and another division would give other shares.\nEnergy to take in a cation from CaO (space group 225, relaxed in r²SCAN in VASP) and CeO₂ (space group 225, relaxed in r²SCAN in VASP): −0.05 ± 0.02 eV. It includes what the fast quench leaves in the glass.\nThe blank's layer has as many cations as this one. What HSE06 adds to the blank is taken from a blank with eight. No cell was tested for whether bonds still join the silica to the hafnia.\nr²SCAN's root mean square force on the melted atoms was 0.26 eV/Å before it relaxed them. The largest force left in a cell has a median of 0.11 eV/Å, and is at most 1.62.", "run_times": ["melt and quench of 2 cells with the learned potential PET-MAD, 64 runs (174 atoms): 2,897 to 6,172 s each on 4 vCPUs (AMD EPYC, Intel Xeon).", "r²SCAN relaxation in our DFT code, 128 runs (174 atoms): 492 to 6,508 s each on 16 vCPUs (AMD EPYC, Intel Xeon).", "HSE06 single point in our DFT code, 3 runs (174 atoms): 1,021 to 1,399 s each on 16 vCPUs (Intel Xeon)."]}